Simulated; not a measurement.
{"formula": "K2Th(BO3)2", "space_group": "R-3m", "property": "orbital make-up of the electronic states", "method": {"name": "r²SCAN, with Löwdin's projections of the states", "program": "our DFT code", "known_error": "In our tests on 61 crystals, our DFT code and VASP agreed within 0.05 eV on a centre and 1 point on a share nine times in ten, but another choice of orbitals often changes a share by 10 to 60% of itself, and typically moves a centre by 0.1 eV, or by 0.3 for an early metal's d and 0.7 for a metal's p."}, "notes": ["Our DFT code projects the states on free atoms' orbitals, made orthogonal by Löwdin's method, and our own script averages over energy, so counts and shares are approximate.", "A shell's centre is the mean energy of the middle 80% of its filled states, over all its element's atoms, and its marks are the means around their 10% and 90% points. Its count includes its share of the bonds, so a formally empty shell has one too.", "What a shell has below the lowest energy that is counted, as in the 2s bands of N, O and F, is left out, so its count can be short.", "Energies are from the valence-band top, and states are counted down to −12 eV, or −17 for K 3p. A shell may have gaps between its marks, so its centre is a mean and needn't be a level. Weight in a distant band can pull a mark far out, and the centre too.", "The shares of the highest filled and the lowest empty state are means over any states that are degenerate with them. Those within 0.3 eV can differ, since a flatter band nearby can outweigh that state.", "In reality the 5f states of Th are much changed by spin–orbit coupling and by correlation, which are left out, so their figures are only a rough guide.", "The d shell of Th is wide enough to take in part of the neighbours' states, so its weight in the filled states can be too high.", "The f shell of Th is empty in the free atom, so its count is mixed in from other states, and its weight in the filled states depends much on the projection.", "These states are calculated without spin–orbit coupling, which would split Th 5f and Th 6d.", "The remaining notes are on the crystal's structure and ground state.", "The gap in r²SCAN is typically 20 to 30% too narrow, by our tests."], "caution": "Some of these results are doubtful; see the notes after them.", "structure": {"cell": {"a": 5.514, "c": 18.418}, "sites": [["K", "6c", 0, 0, 0.2062], ["Th", "3a", 0, 0, 0], ["B", "6c", 0, 0, 0.4116], ["O", "18h", 0.1444, 0.8556, 0.5889]], "relaxed_in": "r²SCAN", "starting_structure": "a calculated one from the Alexandria database"}, "values": {"filled_shells": {"K 3p": {"electrons_per_atom": 6.0, "centre_eV": -12.16, "lower_mark_eV": -12.3, "upper_mark_eV": -12.0}, "Th 6d": {"electrons_per_atom": 1.4, "centre_eV": -3.46, "lower_mark_eV": -6.0, "upper_mark_eV": -1.4}, "Th 5f": {"electrons_per_atom": 0.7, "centre_eV": -2.3, "lower_mark_eV": -4.7, "upper_mark_eV": -0.9}, "B 2p": {"electrons_per_atom": 1.0, "centre_eV": -4.17, "lower_mark_eV": -5.1, "upper_mark_eV": -3.2}, "O 2p": {"electrons_per_atom": 4.9, "centre_eV": -2.55, "lower_mark_eV": -5.3, "upper_mark_eV": -0.7}}, "shares_within_0.3_eV_of_the_valence_band_top_percent": {"O 2p": 98, "the rest": 1}, "shares_within_0.3_eV_of_the_conduction_band_bottom_percent": {"Th 6d": 14, "O 2p": 3, "Th 5f": 1, "the rest": 82}, "shares_of_the_highest_filled_state_percent": {"O 2p": 99, "the rest": 1}, "shares_of_the_lowest_empty_state_percent": {"Th 6d": 13, "O 2p": 1, "the rest": 86}}, "ground_state": {"method": "r²SCAN", "program": "our DFT code", "energy_above_hull_meV_per_atom": 34, "magnetic_order": "none"}, "notes_on_the_results": {"notes": ["The highest energy at which K 3p holds most of the states is −11.92 eV, and the next band begins 5.45 eV above that.", "The rest of the states lies in shells that aren't named, such as most elements' outer s, or in no orbital, as between the atoms. At the conduction-band bottom it is so large that the named shells are a poor description. Most metals' empty p shells aren't projected on, so their neighbours' counts and shares take in part of that weight."]}, "run_times": {"this_property": ["Our DFT code, r²SCAN single point with density of states (11 atoms, 6×6×6 k-mesh, 12×12×12 k-mesh for the density of states): 12 s on 16 vCPUs (Intel Xeon)."]}}